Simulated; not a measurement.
{"formula": "NaBiSeS", "space_group": "R3m", "property": "band gap", "method": {"name": "HSE06, without phonons or spin–orbit coupling, but for the values that name the coupling", "program": "dft", "known_error": "In our tests on 56 compounds of Tl, Pb or Bi, HSE06 without spin–orbit coupling missed the measured gap by 0.5 eV on average, and was usually too wide."}, "notes": ["HSE06's band edges were sought on its k-mesh, at points where the ground state's bands lie at or near their edges, and where its own levels pointed to a narrower gap. So a place that symmetry doesn't fix is usually taken from those bands, and is only rough.", "The change that spin–orbit coupling makes to the gap is from HSE06 made self-consistent with it.", "In our tests on 16 gaps under 4 eV, HSE06 with the coupling was 0.2 eV narrower than measured on average, and it can be 1 eV narrower in an ionic crystal.", "Coordinates of k are in the reciprocal axes of the conventional cell."], "values": {"band_gap_eV": 1.93, "gap_type": "indirect", "valence_top_at": "near k = (0.08, 0.04, 1.5)", "conduction_bottom_at": "zone-boundary point k = (0, 0, 1.5)", "least_direct_gap_eV": 2.06, "least_direct_gap_at": "zone-boundary point k = (0, 0, 1.5)", "band_gap_with_spin_orbit_eV": 1.26, "least_direct_gap_with_spin_orbit_eV": 1.4}, "structure": {"cell": {"a": 4.1, "c": 20.529}, "sites": [["Na", "3a", 0, 0, 0], ["Bi", "3a", 0, 0, 0.4922], ["Se", "3a", 0, 0, 0.2425], ["S", "3a", 0, 0, 0.7479]], "relaxed_in": "r²SCAN+rVV10", "starting_structure": "a calculated one from the Open Quantum Materials Database"}, "ground_state": {"method": "r²SCAN+rVV10", "program": "dft", "energy_above_hull_meV_per_atom": 3, "band_gap_eV": 1.65, "band_gap_with_spin_orbit_eV": 1.03, "magnetic_order": "none"}, "notes_on_the_results": {"notes": ["At their nearest, the two edges' k-points lie 0.20 Å⁻¹ apart."]}, "run_times": {"this_property": ["HSE06 single point with band energies, 2 runs (4 atoms): 11 s (32 k-points, bands at 1 k-point) and 25 s (108 k-points, bands at 3 k-points) on 16 vCPUs (Intel Xeon).", "HSE06+SOC single point with band energies (4 atoms, 32 k-points, bands at 1 k-point): 27 s on 16 vCPUs (Intel Xeon).", "Together these used 17 vCPU-minutes."]}}